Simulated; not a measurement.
{"formula": "MnZr(BO3)2", "space_group": "R-3", "property": "surface energy and band edges", "of": {"face": "(1 0 -1 4)", "termination": "O, with O at 0.09 Å and MnZrB2O2 at 0.85 Å beneath it as cut"}, "method": {"name": "r²SCAN+U (U = 1.7 eV on Mn) on a slab, with HSE06 for the band edges that are marked so", "program": "dft", "known_error": "Magnets with a gap are untested, and on ten faces of other crystals ionisation energies were on average 0.8 eV too low in r²SCAN and 0.4 eV off in HSE06, and up to 1.7 and 1.1 too low. No slab in those tests had a U."}, "notes": ["The slab was started in the crystal's magnetic order, and no other was tried at the face.", "The band edges are the crystal's own, and leave out the face's states in the gap.", "The moments are sizes, for each element's outermost atoms, however deep those lie. Each is within a sphere whose radius is about 0.4 of its atom's shortest bond, so a change in that bond at the face changes the value by that alone.", "The cut breaks 5.5 Mn–O (2.22 Å) and 5.5 Zr–O (2.11 Å) bonds per nm², for the two new faces together.", "With a U, the d or f electrons at a face may have several states, and no other was sought.", "The slab is bare and stoichiometric. A learned potential (PET-OMat) chose its cut and starting positions, from which r²SCAN+U relaxed it, with its middle held. A reconstruction may have been missed.", "The remaining notes are on the crystal's structure and ground state.", "In our tests on oxides of divalent Mn or Ni, the gap in r²SCAN with a U was mostly too narrow, by up to 1.8 eV.", "r²SCAN+U can choose the wrong magnetic order, or give one to a crystal that really has none."], "values": {"surface_energy_J_per_m2": 0.96, "ionisation_energy_eV": 6.58, "electron_affinity_eV": 2.89, "ionisation_energy_hse06_eV": 7.27, "electron_affinity_hse06_eV": 2.5, "gap_at_face_eV": 3.13, "filled_surface_states_above_valence_top_eV": 0.56, "tensile_surface_stress_averaged_over_directions_N_per_m": 1.2, "outer_atoms_move_out_from_slab_middle_A": {"O": -0.12}, "moment_within_spheres_of_topmost_atoms_μB": {"Mn": 4.1}, "their_moment_within_spheres_in_the_crystal_μB": {"Mn": 4.33}}, "structure": {"cell": {"a": 4.829, "c": 15.471}, "sites": [["Mn", "3a", 0, 0, 0], ["Zr", "3b", 0, 0, 0.5], ["B", "6c", 0, 0, 0.2487], ["O", "18f", 0.0137, 0.2917, 0.2478]], "relaxed_in": "r²SCAN+U (U = 1.7 eV on Mn)", "starting_structure": "a calculated one from the Open Quantum Materials Database", "slab": {"atoms": 120, "thickness_A": 17.0, "surface_cell": {"a": 9.0, "b": 9.0, "gamma": 64.9}}}, "ground_state": {"method": "r²SCAN+U", "program": "dft", "energy_above_hull_meV_per_atom": 9, "magnetic_order": "antiferromagnetic"}, "run_times": {"this_property": ["The learned potential PET-OMat, first guess at the structure, which DFT may not use (20 atoms): 10 s on 4 vCPUs (AMD EPYC).", "The learned potential PET-OMat, screening and relaxations of candidate slabs, 4 runs: from 2.3 min (at most 96 atoms, 1 face) to 11 min (at most 200 atoms, 6 faces) on 16 vCPUs, summing to 20 min.", "r²SCAN+U relaxation in a fixed cell, 6 runs (spin-polarised, cell with vacuum): from 59 s (60 atoms, 6 k-points, 6 steps) to 1.9 min (100 atoms, 6 k-points, 6 steps) on 16 vCPUs, summing to 8.8 min.", "r²SCAN+U single point, 12 runs (spin-polarised): from 9 s (20 atoms, 81 k-points) to 3.1 min (100 atoms, 12 k-points, cell with vacuum) on 16 vCPUs, summing to 12 min.", "r²SCAN+U single point with band energies, 4 runs (spin-polarised): from 11 s (20 atoms, 48 k-points, bands at 1 k-point) to 4.2 min (120 atoms, 9 k-points, bands at 14 k-points, cell with vacuum) on 16 vCPUs (Intel Xeon), summing to 11 min.", "r²SCAN+U single point with band energies (20 atoms, 24 k-points, bands at 1 k-point, spin-polarised): 16 s on 4 vCPUs (Intel Xeon).", "HSE06 single point with band energies (20 atoms, 24 k-points, bands at 2 k-points, spin-polarised): 52 s on 16 vCPUs (Intel Xeon).", "HSE06 single point, 3 runs (spin-polarised, cell with vacuum): from 2.2 min (60 atoms, 6 k-points) to 4.7 min (80 atoms, 4 k-points) on 16 vCPUs, summing to 9.4 min.", "Together these used 17 vCPU-hours.", "These runs were for 3 cuts of its faces together."]}}